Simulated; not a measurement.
{"formula": "Cu2ZnGeS2.5Se1.5", "space_group": "I-42m", "property": "random alloy", "of": {"alloy": "Cu2ZnGe(S1-xSex)4", "x": 0.375}, "method": {"name": "r²SCAN on a special quasirandom cell of 96 atoms, at 0 K and without the entropy of mixing; the gap is HSE06's without spin–orbit coupling, self-consistent on one k-point, plus what a dense mesh adds in the end members, and with degenerate band edges averaged", "program": "The DFT code, and icet 4.0 for the arrangement", "known_error": "In our tests on 80 compounds of Cu or Ag, HSE06 missed the measured gap by 0.35 eV on average, and was usually too narrow; in 15 alloys, mostly of tetrahedral semiconductors, its bowing was 0.2 eV off on average."}, "notes": ["The distances are means over each shared site's 4 nearest atoms.", "Coordinates of k are in the reciprocal axes of the conventional cell."], "structure": {"cell": {"a": 5.389, "c": 10.842}, "sites": [["Cu", "4d", 0, 0.5, 0.25], ["Zn", "2a", 0, 0, 0], ["Ge", "2b", 0, 0, 0.5], [{"S": 0.625, "Se": 0.375}, "8i", 0.2432, 0.2432, 0.3722]], "relaxed_in": "r²SCAN", "starting_structure": "one between the relaxed Cu2ZnGeS4 and Cu2ZnGeSe4, both begun in the structure of Cu2ZnGeS4, which is a calculated one from the Materials Project"}, "values": {"band_gap_eV": 1.3, "band_gap_with_spin_orbit_eV": null, "gap_type": "direct", "valence_top_at": "Γ", "conduction_bottom_at": "Γ", "gaps_to_the_conduction_edge_at_other_points_eV": {"zone-boundary point k = (0.5, 0.5, 0)": 1.52}, "bowing_at_this_x_eV": 0.14, "end_members_gaps_in_this_structure_eV": {"Cu2ZnGeS4": 1.64, "Cu2ZnGeSe4": 0.81}, "mixing_energy_meV_per_atom": 7.3, "interaction_parameter_eV_per_shared_site": 0.062, "formation_energy_eV_per_atom": -0.506, "density_g_per_cm3": 4.89, "volume_Å3_per_atom": 19.68, "volume_above_vegards_law_percent": -0.1, "mean_nearest_neighbour_distances_Å": {"Cu–S": 2.28, "Cu–Se": 2.4, "Zn–S": 2.36, "Zn–Se": 2.46, "Ge–S": 2.27, "Ge–Se": 2.38}}, "ground_state": {"method": "r²SCAN", "program": "dft", "energy_above_hull_meV_per_atom": 14}, "notes_on_the_results": {"notes": ["The gap with spin–orbit coupling has no value, since an end member's gap in r²SCAN is too narrow for the coupling's change to be told. Taken as it stands, the coupling's change of −0.03 eV would give 1.27 eV.", "Among measured and predicted phases the hull is of Cu2ZnGeS4 (I-4), Cu5Ge2Se7 (C2), ZnS (F-43m), GeSe2 (P2_1/c) and Ge, and lies 7 meV per atom below the end members in this structure, from which the mixing energy is taken.", "The structure is the supercell's average, in Cu2ZnGeS4's symmetry, and the atoms lie up to 0.24 Å from its sites. A learned potential took the relaxation's first steps, and DFT finished it.", "The formation energy is relative to fcc Cu, hcp Zn, diamond Ge, orthorhombic S₈ and trigonal Se."]}, "run_times": {"this_property": ["r²SCAN single point, 3 runs (8 atoms): from 7 s (245 k-points) to 20 s (75 k-points, spin-polarised) on 4 vCPUs (Intel Xeon), summing to 35 s.", "r²SCAN relaxation (8 atoms, 147 k-points, 4 steps): 9 s on 4 vCPUs (Intel Xeon 6975P-C).", "r²SCAN single point with band energies, 2 runs (8 atoms, 147 k-points): 4 s (bands at 3 k-points) and 18 s (bands at 90 k-points) on 4 vCPUs (Intel Xeon 6975P-C).", "The learned potential PET-MAD, first guess at the structure, which DFT may not use (8 atoms): 15 s on 4 vCPUs (AMD EPYC).", "r²SCAN single point, 7 runs (8 atoms): from 9 s (200 k-points, light settings) to 26 s (600 k-points) on 4 vCPUs (AMD EPYC), summing to 95 s.", "r²SCAN relaxation (8 atoms, 245 k-points, 4 steps): 24 s on 4 vCPUs (AMD EPYC).", "r²SCAN relaxation (96 atoms, 2×2×2 k-mesh, 4 steps): 1.7 min on 16 vCPUs (AMD EPYC).", "r²SCAN single point with band energies, 5 runs (8 atoms): from 5 s (12 k-points, bands at 2 k-points) to 26 s (245 k-points, bands at 114 k-points) on 4 vCPUs (AMD EPYC), summing to 64 s.", "r²SCAN single point with band energies (96 atoms, 1 k-point, bands at 3 k-points): 34 s on 16 vCPUs (AMD EPYC).", "The learned potential PET-MAD, relaxations of the shaken end members, with the choice of their supercell (96 atoms): 69 s on 4 vCPUs (AMD EPYC).", "HSE06 single point with band energies (8 atoms, 5×5×5 k-mesh, bands at 2 k-points): 31 s on 16 vCPUs (AMD EPYC).", "HSE06 single point with band energies, 3 runs (8 atoms, bands at 2 k-points): from 12 s (12 k-points) to 31 s (5×5×5 k-mesh) on 16 vCPUs (AMD EPYC), summing to 61 s.", "icet and the learned potential PET-MAD, search for a special quasirandom structure, and its relaxation to start DFT from (96 atoms): 54 s on 4 vCPUs (AMD EPYC).", "r²SCAN+SOC single point with band energies, 2 runs (8 atoms, 12 k-points, bands at 2 k-points): 13 to 19 s each on 4 vCPUs (AMD EPYC).", "HSE06 single point with unfolded bands (96 atoms, 1 k-point, bands at 2 k-points): 19 min on 32 vCPUs (AMD EPYC).", "Together these used 11 vCPU-hours.", "Its runs, timed or not, include those on its pure end members."]}}